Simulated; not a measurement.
{"formula": "KPt2Pb2", "space_group": "C2/m", "property": "electric field gradients and quadrupole couplings", "method": {"name": "r²SCAN", "program": "dft", "known_error": "These runs use's own PAW data, which differ from the ground state's."}, "notes": ["The gradients are for atoms at rest. Vzz is the tensor's principal value of largest size. A coupling is the size of eQVzz/h, for the isotope's tabulated quadrupole moment Q (Stone, IAEA, INDC(NDS)-0833, 2021).", "Spin–orbit coupling is left out, which can move the gradients at and beside Pt and Pb. In our tests it moved some heavy elements' by next to nothing, and Bi's in Bi₂Se₃ by over half.", "We haven't compared a gradient at Pt and Pb with measurement, so the known error doesn't cover it."], "caution": "Some of these results are doubtful; see the notes after them.", "values": {"sites": {"K": {"Vzz_1e21_V_per_m2": -2.89, "asymmetry": 0.35, "isotope": "39K", "quadrupole_coupling_size_MHz": 4.21, "highest_NQR_line_MHz": 2.15}, "Pt": {"Vzz_1e21_V_per_m2": 14.5, "asymmetry": 0.66, "Vzz_axis": "at 67° to its shortest bond (to Pb)"}, "Pb": {"Vzz_1e21_V_per_m2": 19.2, "asymmetry": 0.11}}}, "structure": {"cell": {"a": 11.938, "b": 4.535, "c": 5.213, "beta": 107.08}, "sites": [["K", "2a", 0, 0, 0], ["Pt", "4i", 0.2505, 0, 0.848], ["Pb", "4i", 0.3507, 0, 0.4221]], "relaxed_in": "r²SCAN", "starting_structure": "a calculated one from the Open Quantum Materials Database"}, "ground_state": {"method": "r²SCAN", "program": "dft", "energy_above_hull_meV_per_atom": 15, "magnetic_order": "none"}, "notes_on_the_results": {"notes": ["By Löwdin's projections in the DFT code, Pt's d orbitals hold 9.17 electrons, and dxy + dx²−y² − (dxz + dyz)/2 − dz² is −0.18, with z along the axis of Vzz. These counts move charge from anions to cations, so they compare only between sites with like neighbours, and to about 0.03 electron. A positive imbalance makes Vzz more positive, but uneven p orbitals, which aren't counted, often outweigh it.", "The gradient at Pt is what is left of large parts that cancel.", "At K and Pb, a coarser mesh of k-points may change the gradient by up to a quarter, or by 0.04 × 10²¹ V/m² where it is small."]}, "run_times": {"this_property": ["r²SCAN single point with electric field gradients (5 atoms, 3,120 k-points): 62 s on 4 vCPUs (Intel Xeon).", "r²SCAN single point with electric field gradients on a coarser k-mesh as a check (5 atoms, 1,620 k-points): 71 s on 4 vCPUs (Intel Xeon).", "r²SCAN single point (5 atoms, 768 k-points): 14 s on 4 vCPUs (AMD EPYC).", "Together these used 9.8 vCPU-minutes."]}}